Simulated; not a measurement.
{"material": "A free film of antipolar orthorhombic (Pbca) HfO2 with (201) faces, 3 layers of cations thick, at its crystal's own lattice, bare", "series": ["A free film of antipolar orthorhombic (Pbca) HfO2 with (201) faces, at its crystal's own lattice, bare. What changes is the thickness.", "A free film of HfO2 with faces that come from the fluorite cube's {110}, 3 layers of cations thick, at its crystal's own lattice, bare. What changes is the phase and its face.", "A free film of a compound in the phase antipolar orthorhombic (Pbca) with (201) faces, 3 layers of cations thick, at its crystal's own lattice, bare. What changes is the compound."], "method": "Plane-wave PAW DFT in VASP 6.6.1, with static nuclei and a 600 eV cutoff, on a neutral periodic film of Hf12O24 with 14 Å of vacuum and a dipole correction. It was cut from the crystal's r²SCAN+rVV10 structure (indexed on a cell of 9.976, 5.215 and 5.042 Å at 90.0°, 90.0° and 90.0°), with a face of 5.215 × 14.184 Å at 90.0°. Energies are on a 2×1 k-mesh that is shifted off Γ. Levels are on a 2×2 one with Γ, which can miss a band's edge, and so are HSE06's energies, as differences from r²SCAN+rVV10's. One-shot HSE06 is HSE06's energy and levels on r²SCAN+rVV10's orbitals, without self-consistency. There is no vibrational energy, substrate or electrode. The learned potential PET-MAD, with an electrostatic term of ours, relaxed 3116 arrangements of a face on 5 cuts of the crystal, with the inside held, and then 129 whole films. It also relaxed 9 starts made from the forms that like films take at another thickness or strain, in a smaller cell or in a like compound. This film comes from such a start. With steps from PET-MAD, r²SCAN+rVV10 relaxed 12 structures, and this is the lowest that keeps the phase. The others ended +0.09, +1.31, -1.77, -1.77, -2.53, -2.53, -2.53, -2.60, -2.88, -2.88 and -3.20 eV from it. One that only DFT keeps may have little or no barrier against leaving its phase. No larger cell was searched, and no other phase unless this film or a like one fell into it. Every atom was free, with no symmetry. The other functionals' values are single points on that structure and on its crystal's. By our own marks, a film keeps its phase if at most a twentieth of its middle layers' bonds break, as few are new, and as vectors they lie within 0.35 Å of the crystal's on average. A bond that moves by over 1.2 Å counts as broken.", "known_errors": ["r²SCAN+rVV10's bare surface energies, as means over Wulff shapes, against 17 measured on oxides, nearly all by calorimetry on powders: 28% off on average (our mark is 25%), and 7 are too large in size; the changes between them are 79% off (mark 50%), and 37 of 49 go the right way. This missed our marks. The measurements disagree too: monoclinic ZrO2 has 3.45 J/m² by its heat of solution (Radha et al., 2009), and 1.93 by that of adsorbing water (Drazin and Castro, 2015).", "r²SCAN+rVV10's shifts of the outer atoms, against 18 from diffraction on TiO2, Al2O3, MgO and ZnO: 64% off on average (our mark is 40%), and 12 are too large in size; 16 of 18 have the right sign. This missed our marks.", "The crystals' ionisation energies in HSE06, one-shot or self-consistent, against 9 from photoemission on oxides and GaN: 7% off on average (our mark is 10%), and 3 are too large in size; the changes between them are 71% off (mark 50%), and 24 of 27 go the right way. This missed our marks.", "A search with twice the effort, from another seed, found a lower form, by over 0.02 J/m², in 0 of 40 bare films that keep their phase. The largest gain was 0.00 J/m², or 0% of their mean surface energy.", "The records give the forms so found, but a film with no such start may have missed as much.", "In PBEsol, Quantum ESPRESSO's energies for each area differ from VASP's by 1.1% on average, in 82 of our bare films.", "On average over the 348 of our bare HfO2 films that had both, one-shot HSE06 differs from self-consistent HSE06 by 0.3% in the energy for each area, +0.05 eV (+0.6%) in the ionisation energy and +0.13 eV (+2.5%) in the gap.", "Another code, our DFT code, with its own PAW files, puts the polar, antipolar and tetragonal crystals' r²SCAN+rVV10 energies over the monoclinic's within 2.1 meV per cation of VASP's, and within 3.5%."], "doubts": ["Some of these results are doubtful; see the notes after them."], "thickness_at_the_crystal's_density_nm": 0.53, "r²SCAN+rVV10_phase": "Of the 28 bonds that its middle has as cut, it has broken 0, and it has made 1 new. As vectors they lie 0.34 Å from the crystal's. The coordination there is 4.8. So it keeps its phase. It is only metastable, as another film that was found lies 3.20 eV a cell (266 meV per cation) lower in r²SCAN+rVV10, at the same lattice. Of the 28 bonds that that one's middle has as cut, it has broken 7, and it has made 0 new. As vectors they lie 0.73 Å from the crystal's. The coordination there is 5.5. So it has left its phase, as it was cut.", "energies": {"about": "The film's energy over that of its crystal, for the area of its two faces, so it's their mean.", "surface_energy_J_per_m2": {"r²SCAN+rVV10": 2.102, "r²SCAN": 1.834, "PBEsol": 1.716, "LDA": 1.989, "one-shot HSE06": 1.65, "HSE06": 1.644, "spread_as_percent_of_the_main_value": 22}, "the_compound's_usual_phase": "monoclinic (P2₁/c)", "the_film's_energy_over_that_phase's_crystal_meV_per_cation": {"r²SCAN+rVV10": 1641.4, "r²SCAN": 1455.7, "PBEsol": 1362.9, "LDA": 1559.6, "one-shot HSE06": 1326.6, "HSE06": 1323.0}, "its_own_crystal's_part_of_that_meV_per_cation": {"r²SCAN+rVV10": 24.0, "r²SCAN": 44.1, "PBEsol": 42.3, "LDA": 28.9, "one-shot HSE06": 56.9, "HSE06": 57.8}}, "r²SCAN+rVV10_stress": {"about": "The film's stress beyond its crystal's, as the mean of its two faces. It's positive where a face would shrink, and x is along the cell's first axis.", "surface_stress_N_per_m": {"xx": -1.25, "yy": 1.57, "xy": 0.72}}, "levels_eV": {"the_top's_vacuum_over_the_bottom's": {"r²SCAN+rVV10": -1.42, "r²SCAN": -1.42, "PBEsol": -1.37, "LDA": -1.35, "HSE06": -1.48}, "about_the_edges": "Against the vacuum beside each face. The film's own edges are its last filled and first empty levels, wherever in the film they lie. The crystal's edges are those of the bulk, placed by the mean potential at the middle layers' cations, so they leave out surface states and confinement.", "the_film's_own_edges": {"r²SCAN+rVV10": {"top": {"ionisation_energy": 5.61, "electron_affinity": 2.84}, "bottom": {"ionisation_energy": 7.03, "electron_affinity": 4.26}, "gap": 2.77}, "one-shot HSE06": {"top": {"ionisation_energy": 6.38, "electron_affinity": 2.49}, "bottom": {"ionisation_energy": 7.81, "electron_affinity": 3.91}, "gap": 3.9}, "HSE06": {"top": {"ionisation_energy": 6.27, "electron_affinity": 2.58}, "bottom": {"ionisation_energy": 7.75, "electron_affinity": 4.06}, "gap": 3.69}}, "the_crystal's_edges": {"r²SCAN+rVV10": {"top": {"ionisation_energy": 6.99, "electron_affinity": 2.09}, "bottom": {"ionisation_energy": 8.41, "electron_affinity": 3.52}, "gap": 4.9}, "one-shot HSE06": {"top": {"ionisation_energy": 7.75, "electron_affinity": 1.6}, "bottom": {"ionisation_energy": 9.17, "electron_affinity": 3.02}, "gap": 6.15}, "HSE06": {"top": {"ionisation_energy": 7.74, "electron_affinity": 1.69}, "bottom": {"ionisation_energy": 9.22, "electron_affinity": 3.17}, "gap": 6.05}}}, "r²SCAN+rVV10_structure": {"about": "Coordinations are Hoppe's effective ones, with their weighted bond lengths. An anion's charge is Bader's, with its hydrogens'. A face's anions are those down to 1.2 Å under its outer layer of cations.", "space_group_within_0.05_A": "P1", "its_cut_leaves_two_like_faces": false, "the_crystal": {"coordination": 6.9, "bond_A": 2.132, "bader_charge_e": 2.66, "anions": ["8 O on 3 cations at 2.10 Å, -1.33 e", "8 O on 4 cations at 2.17 Å, -1.34 e"]}, "layers_of_cations_from_the_top": {"coordination": [5.3, 4.8, 4.8], "bond_A": [2.067, 2.046, 2.035], "bader_charge_e": [2.58, 2.59, 2.53]}, "each_face's_anions_and_any_foreign_ones_inside": {"top": ["6 O on 2 cations at 1.97 Å, -1.25 e", "4 O on 3 cations at 2.10 Å, -1.29 e", "3 O on 4 cations at 2.23 Å, -1.35 e"], "bottom": ["1 O on 1 cation at 1.77 Å, -1.07 e", "3 O on 2 cations at 1.98 Å, -1.26 e", "5 O on 3 cations at 2.08 Å, -1.30 e", "1 O on 4 cations at 2.20 Å, -1.37 e"]}, "cell_A": [[5.215, 0.0, 0.0], [0.0, 14.184, 0.0], [0.0, 0.0, 21.3]], "fractional_positions": {"O": "0.7497 0.6773 0.6709; 0.2532 0.8811 0.6520; 0.7439 0.8950 0.6447; 0.1600 0.0655 0.6275; 0.6512 0.1327 0.6161; 0.0728 0.5043 0.6007; 0.2274 0.7296 0.5794; 0.2054 0.2668 0.5632; 0.7264 0.7675 0.5583; 0.6074 0.5801 0.5546; 0.7478 0.3100 0.5432; 0.3664 0.9358 0.5406; 0.8271 0.9964 0.5397; 0.2735 0.1129 0.4986; 0.3592 0.4001 0.4850; 0.0976 0.8214 0.4770; 0.7634 0.1517 0.4769; 0.8961 0.4782 0.4684; 0.6181 0.8669 0.4397; 0.4555 0.6476 0.4385; 0.2767 0.2356 0.4091; 0.2592 0.0020 0.4023; 0.7849 0.0263 0.3886; 0.0380 0.8181 0.3291", "Hf": "0.5200 0.7805 0.6397; 0.4982 0.0051 0.6182; 0.9187 0.6304 0.5958; 0.0206 0.8793 0.5726; 0.9705 0.1462 0.5698; 0.0360 0.3996 0.5402; 0.4607 0.2532 0.4938; 0.4419 0.7640 0.4857; 0.5507 0.5233 0.4738; 0.5520 0.0094 0.4641; 0.0643 0.1219 0.4166; 0.9796 0.8910 0.3951"}}, "notes_on_the_results": {"doubts": ["Any faces with which it leaves its phase are passed over, so its faces needn't be those that it has at other thicknesses.", "It was cut through a plane of cations, which left at least one face grooved or stepped, with its outer plane only partly filled. Its layers here are equal groups of cations in order of their heights as cut, and one may span two planes. It's so thin that our marks say little about its phase.", "No barrier towards the lower film was calculated, so this one may only rest on a shoulder on the way there."]}, "run_times": ["a crystal's r²SCAN+rVV10 relaxation in VASP, with steps from PET-MAD, 3 runs (12 to 24 atoms): 415 to 482 s each on 16 vCPUs (AMD EPYC).", "a search of the faces with the learned potential PET-MAD, 6 runs (36 atoms): 203 to 1,521 s each on 16 vCPUs (AMD EPYC, Intel Xeon).", "a film's r²SCAN+rVV10 relaxation in VASP, with steps from PET-MAD, 16 runs (36 atoms): 444 to 2,300 s each on 16 vCPUs (AMD EPYC, Intel Xeon).", "relaxations with the learned potential PET-MAD, 3 runs (36 atoms): 57 to 84 s each on 8 vCPUs (AMD EPYC, Intel Xeon).", "a film's single points in VASP, in r²SCAN+rVV10, r²SCAN, PBEsol and the LDA, with Bader's charges by critic2 (36 atoms): 729 s on 16 vCPUs (Intel Xeon).", "a film's one-shot HSE06 single point in VASP, after one in r²SCAN+rVV10 (36 atoms): 698 s on 16 vCPUs (Intel Xeon).", "a film's HSE06 single point in VASP, after one in r²SCAN+rVV10 (36 atoms): 2,743 s on 32 vCPUs (Intel Xeon).", "a crystal's single points in VASP, in r²SCAN+rVV10, r²SCAN, PBEsol and the LDA, with Bader's charges by critic2, 3 runs (12 to 24 atoms): 176 to 378 s each on 16 vCPUs (AMD EPYC).", "a crystal's one-shot HSE06 single point in VASP, after one in r²SCAN+rVV10, 2 runs (24 atoms): 238 to 695 s each on 16 vCPUs (AMD EPYC).", "a crystal's HSE06 single point in VASP, after one in r²SCAN+rVV10, 3 runs (12 to 24 atoms): 583 to 4,786 s each on 32 vCPUs (AMD EPYC, Intel Xeon).", "a crystal's one-shot HSE06 single point in VASP, after one in r²SCAN+rVV10 (12 atoms): 135 s on 8 vCPUs (AMD EPYC).", "a crystal's r²SCAN+rVV10 relaxation in VASP, with steps from PET-MAD, 6 runs (12 atoms): 264 to 519 s each on 8 vCPUs (AMD EPYC)."]}